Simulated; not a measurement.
{"series": "H₂O splitting across the bonds of amorphous Y₂Si₂O₇", "what_changes": "the bond", "about": "These values are gathered from the members' own records, and the series may have further members that aren't given here. A pair of members is compared in the methods that have both. The methods disagree on it if two put it in opposite orders, each by more than any stated margin, and it's otherwise too close to tell if one is within that margin. Signs are counted likewise. A percentage is null where the mean size is within the margin. Agreement between methods doesn't show that they're right.", "quantities": [{"quantity": "the lowest energy of reaction, in eV", "methods_and_checks": ["Plane-wave PAW DFT in VASP 6.6.1, at Γ, in periodic amorphous cells with no surface, which a learned potential quenched or annealed and DFT relaxed. The learned potential PET-MAD searched the bonds, and r²SCAN+rVV10 repeated a few. The other methods are single points at its structures. A molecule H–Y splits across a bond M–X, to give M–Y and X–H. It reacts, with no second one to help it, and energies have no zero-point term. A top is a path's highest saddle, and its barrier counts from the lowest minimum found before it, inside the film. A lowest value is among the few bonds that DFT repeated, and a typical one is a mean over about three near the potential's median. Energies over the free gas include the strain of making room in a cell of fixed volume, which a surface would spare, and which can outweigh the bonds' own energies in a dense film or for a large molecule. At a metal, Y usually ends among several cations, of which M is only one and needn't be the nearest, so a film's different bonds can give much the same products. In a silicate X may have no second Si, so that the reaction there cuts no bridge between two Si. These reactions missed our thin check against measurements: the lowest energies of reaction were about 1.1 eV (530%) too low, the measured ones lay between our lowest and typical ones, and one of three orders was wrong. In small molecules all four functionals put such tops about 0.2 eV (15%) under CCSD(T)'s, so their agreement doesn't bound the error. A typical value is also unsure by about 0.2 eV (11 to 27%), from the choice of bonds. In films with a metal, a harder search moved values by up to 0.4 eV (about half their size), and a large molecule's typical ones by far more."], "members": [{"member": "Si–O", "r²SCAN+rVV10": -1.07, "r²SCAN": -0.81, "rev-vdW-DF2": -0.84, "PBE0-D3(BJ)": -0.96}, {"member": "Y–O", "note": "M and X stay bonded.", "r²SCAN+rVV10": -1.73, "r²SCAN": -1.49, "rev-vdW-DF2": -1.46, "PBE0-D3(BJ)": -1.72}], "agreement": {"margin": 0.1, "all methods": {"on_each_member's_sign": {"agree": 2, "disagree": 0}, "on_each_pair's_order": {"agree": 1, "disagree": 0}}, "r²SCAN against r²SCAN+rVV10": {"on_each_member's_sign": {"agree": 2, "disagree": 0}, "on_each_pair's_order": {"agree": 1, "disagree": 0}, "mean_difference": 0.25, "mean_absolute_difference_as_percent_of_the_mean_size": 17.9, "mean_absolute_difference_in_changes_between_members_as_percent_of_their_mean_size": 3.0}, "rev-vdW-DF2 against r²SCAN+rVV10": {"on_each_member's_sign": {"agree": 2, "disagree": 0}, "on_each_pair's_order": {"agree": 1, "disagree": 0}, "mean_difference": 0.25, "mean_absolute_difference_as_percent_of_the_mean_size": 17.9, "mean_absolute_difference_in_changes_between_members_as_percent_of_their_mean_size": 6.1}, "PBE0-D3(BJ) against r²SCAN+rVV10": {"on_each_member's_sign": {"agree": 2, "disagree": 0}, "on_each_pair's_order": {"agree": 1, "disagree": 0}, "mean_difference": 0.06, "mean_absolute_difference_as_percent_of_the_mean_size": 4.3, "mean_absolute_difference_in_changes_between_members_as_percent_of_their_mean_size": 15.2}}}, {"quantity": "a typical top over the free gas, in eV", "methods_and_checks": ["Plane-wave PAW DFT in VASP 6.6.1, at Γ, in periodic amorphous cells with no surface, which a learned potential quenched or annealed and DFT relaxed. The learned potential PET-MAD searched the bonds, and r²SCAN+rVV10 repeated a few. The other methods are single points at its structures. A molecule H–Y splits across a bond M–X, to give M–Y and X–H. It reacts, with no second one to help it, and energies have no zero-point term. A top is a path's highest saddle, and its barrier counts from the lowest minimum found before it, inside the film. A lowest value is among the few bonds that DFT repeated, and a typical one is a mean over about three near the potential's median. Energies over the free gas include the strain of making room in a cell of fixed volume, which a surface would spare, and which can outweigh the bonds' own energies in a dense film or for a large molecule. At a metal, Y usually ends among several cations, of which M is only one and needn't be the nearest, so a film's different bonds can give much the same products. In a silicate X may have no second Si, so that the reaction there cuts no bridge between two Si. These reactions missed our thin check against measurements: the lowest energies of reaction were about 1.1 eV (530%) too low, the measured ones lay between our lowest and typical ones, and one of three orders was wrong. In small molecules all four functionals put such tops about 0.2 eV (15%) under CCSD(T)'s, so their agreement doesn't bound the error. A typical value is also unsure by about 0.2 eV (11 to 27%), from the choice of bonds. In films with a metal, a harder search moved values by up to 0.4 eV (about half their size), and a large molecule's typical ones by far more."], "members": [{"member": "Si–O", "note": "It's over 2 bonds. The potential found a path of this reaction's own at only 15 of 24 random bonds. Of the 3 typical bonds studied, the molecule splits at another bond first at 1. A doubt at one of them: The path's stretches weren't all joined by saddles' own descents, so it may have a further hump. A doubt at one of them: The path's stretches weren't all joined by saddles' own descents, so it may have a further hump.", "r²SCAN+rVV10": 1.34, "r²SCAN": 1.61, "rev-vdW-DF2": 1.43, "PBE0-D3(BJ)": 1.42}, {"member": "Y–O", "note": "It's over 3 bonds. The potential found a path of this reaction's own at only 15 of 24 random bonds. M and X stay bonded at 3 of them.", "r²SCAN+rVV10": 0.66, "r²SCAN": 0.91, "rev-vdW-DF2": 0.85, "PBE0-D3(BJ)": 0.73}], "agreement": {"margin": 0.1, "all methods": {"on_each_member's_sign": {"agree": 2, "disagree": 0}, "on_each_pair's_order": {"agree": 1, "disagree": 0}}, "r²SCAN against r²SCAN+rVV10": {"on_each_member's_sign": {"agree": 2, "disagree": 0}, "on_each_pair's_order": {"agree": 1, "disagree": 0}, "mean_difference": 0.26, "mean_absolute_difference_as_percent_of_the_mean_size": 26.0, "mean_absolute_difference_in_changes_between_members_as_percent_of_their_mean_size": 2.9}, "rev-vdW-DF2 against r²SCAN+rVV10": {"on_each_member's_sign": {"agree": 2, "disagree": 0}, "on_each_pair's_order": {"agree": 1, "disagree": 0}, "mean_difference": 0.14, "mean_absolute_difference_as_percent_of_the_mean_size": 14.0, "mean_absolute_difference_in_changes_between_members_as_percent_of_their_mean_size": 14.7}, "PBE0-D3(BJ) against r²SCAN+rVV10": {"on_each_member's_sign": {"agree": 2, "disagree": 0}, "on_each_pair's_order": {"agree": 1, "disagree": 0}, "mean_difference": 0.075, "mean_absolute_difference_as_percent_of_the_mean_size": 7.5, "mean_absolute_difference_in_changes_between_members_as_percent_of_their_mean_size": 1.5}}}, {"quantity": "a typical energy of reaction, in eV", "methods_and_checks": ["Plane-wave PAW DFT in VASP 6.6.1, at Γ, in periodic amorphous cells with no surface, which a learned potential quenched or annealed and DFT relaxed. The learned potential PET-MAD searched the bonds, and r²SCAN+rVV10 repeated a few. The other methods are single points at its structures. A molecule H–Y splits across a bond M–X, to give M–Y and X–H. It reacts, with no second one to help it, and energies have no zero-point term. A top is a path's highest saddle, and its barrier counts from the lowest minimum found before it, inside the film. A lowest value is among the few bonds that DFT repeated, and a typical one is a mean over about three near the potential's median. Energies over the free gas include the strain of making room in a cell of fixed volume, which a surface would spare, and which can outweigh the bonds' own energies in a dense film or for a large molecule. At a metal, Y usually ends among several cations, of which M is only one and needn't be the nearest, so a film's different bonds can give much the same products. In a silicate X may have no second Si, so that the reaction there cuts no bridge between two Si. These reactions missed our thin check against measurements: the lowest energies of reaction were about 1.1 eV (530%) too low, the measured ones lay between our lowest and typical ones, and one of three orders was wrong. In small molecules all four functionals put such tops about 0.2 eV (15%) under CCSD(T)'s, so their agreement doesn't bound the error. A typical value is also unsure by about 0.2 eV (11 to 27%), from the choice of bonds. In films with a metal, a harder search moved values by up to 0.4 eV (about half their size), and a large molecule's typical ones by far more."], "members": [{"member": "Si–O", "note": "It's over 3 bonds. The potential found a path of this reaction's own at only 15 of 24 random bonds. M and X stay bonded at 1 of them.", "r²SCAN+rVV10": 0.65, "r²SCAN": 0.92, "rev-vdW-DF2": 0.79, "PBE0-D3(BJ)": 0.73}, {"member": "Y–O", "note": "It's over 3 bonds. The potential found a path of this reaction's own at only 15 of 24 random bonds. M and X stay bonded at 3 of them.", "r²SCAN+rVV10": 0.03, "r²SCAN": 0.3, "rev-vdW-DF2": 0.24, "PBE0-D3(BJ)": 0.17}], "agreement": {"margin": 0.1, "all methods": {"on_each_member's_sign": {"agree": 1, "disagree": 0, "too_close_to_tell": 1}, "on_each_pair's_order": {"agree": 1, "disagree": 0}}, "r²SCAN against r²SCAN+rVV10": {"on_each_member's_sign": {"agree": 1, "disagree": 0, "too_close_to_tell": 1}, "on_each_pair's_order": {"agree": 1, "disagree": 0}, "mean_difference": 0.27, "mean_absolute_difference_as_percent_of_the_mean_size": 79.4, "mean_absolute_difference_in_changes_between_members_as_percent_of_their_mean_size": 0.0}, "rev-vdW-DF2 against r²SCAN+rVV10": {"on_each_member's_sign": {"agree": 1, "disagree": 0, "too_close_to_tell": 1}, "on_each_pair's_order": {"agree": 1, "disagree": 0}, "mean_difference": 0.175, "mean_absolute_difference_as_percent_of_the_mean_size": 51.5, "mean_absolute_difference_in_changes_between_members_as_percent_of_their_mean_size": 11.3}, "PBE0-D3(BJ) against r²SCAN+rVV10": {"on_each_member's_sign": {"agree": 1, "disagree": 0, "too_close_to_tell": 1}, "on_each_pair's_order": {"agree": 1, "disagree": 0}, "mean_difference": 0.11, "mean_absolute_difference_as_percent_of_the_mean_size": 32.4, "mean_absolute_difference_in_changes_between_members_as_percent_of_their_mean_size": 9.7}}}]}